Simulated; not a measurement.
{"reaction": "Zr(iBu)Cl3 → ZrHCl3 + Me2C=CH2", "what": "β-Hydride elimination from iBu in trichloro(isobutyl)zirconium, in the gas", "ligands": {"iBu": "isobutyl"}, "about": "Each species is calculated as one uncharged molecule in vacuum, in its lowest form found, whatever its form in a real solid, liquid or vapour. Molecules are chosen to fill series, and some have never been made.", "series": ["β-Hydride elimination from iBu in M(iBu)Cl3, in the gas", "β-Hydride elimination from X in ZrCl3X, in the gas", "β-Hydride elimination from iBu in Zr(iBu)Z3, in the gas"], "method": {"program": "Our DFT code, in Gaussian basis sets, with all electrons and scalar relativity (X2C).", "structures": "Shapes, conformers and spins were searched with the learned potential OrbMol-v2. The lowest few of each spin were then relaxed in PBE0-D3(BJ), which also gave the harmonic vibrations. That used x2c-TZVPPall on C and H, and the energies' basis on other atoms.", "energies": "Single points on those structures, each with a search for lower electronic states, in x2c-TZVPPall (quadruple zeta from K on) with added diffuse functions, and with no counterpoise correction. Open shells are unrestricted, and so is a singlet where that lowers it. Each species has the spin that is lowest in ωB97M-V, which is the main method. ωB97M(2) is a double hybrid.", "CCSD(T)": "On restricted Hartree–Fock orbitals, in x2c-TZVPPall, plus MP2's change on going to x2c-QZVPPall with added diffuse functions. Hf to Hg instead have cc-pwCVTZ-PP and cc-pwCVQZ-PP, with core potentials. The valence is correlated, with any shells just under it, and the rest is frozen. It isn't extrapolated to a complete basis.", "ωB97M-V in PySCF": "A repeat in a second code, PySCF, on the same structures, in def2-TZVPPD, which has core potentials beyond Kr and otherwise no relativity.", "thermal_terms": "An ideal gas at 1 bar, of rigid rotors with PBE0-D3(BJ)'s unscaled harmonic vibrations. The entropy of modes under about 100 cm⁻¹ is damped by Grimme's formula. Only one conformer counts, so entropies and free energies of floppy molecules are rough. All the methods share these terms, and the spin–orbit shift.", "charges_and_bond_orders": "Intrinsic charges and spin populations come from our DFT code's own form of intrinsic atomic orbitals, and bond orders are Wiberg–Mayer indices in similar orbitals.", "spin_orbit_coupling": "Its shift is that of self-consistent two-component PBE0, in a triple-zeta basis with spin–orbit core potentials on heavy atoms. A light degenerate radical has its first-order lowering instead, and a free F, Cl or Br atom has its hydride's shift plus that lowering (an atom's from our DFT code's built-in PBE atom)."}, "check_against_measurements": "This kind of step is unchecked, as the check had no such case. On 16 measured enthalpies of reductive elimination (of H2, CH4, SiH4 or a halogen, mostly from groups 13 and 14), ωB97M-V is off by a mean of 11 kJ/mol (3.7%), and passes the marks that were set beforehand.", "check_of_the_search": "Of 139 random reactions that were searched again, with 2.5 times the effort and other random starts, 0 of 263 species and 2 of 32 saddles came out over 4 kJ/mol lower. The largest fall in a barrier was 41 kJ/mol (13%). The reaction enthalpies moved by a mean of 0.1 kJ/mol (0.04%). That leaves out 1 whose repeat hadn't ended.", "products_less_reactants": {"enthalpy_at_298_K_kJ_per_mol": {"ωB97M-V": 123.7, "PBE0-D3(BJ)": 135.8, "r²SCAN-D4": 129.7, "ωB97M(2)": 128.9, "CCSD(T)": 126.1, "ωB97M-V in PySCF": 124.3}, "agreement": "The 6 values agree on its sign. They span 12 kJ/mol, or 10% of ωB97M-V's.", "its_parts_kJ_per_mol": {"ωB97M-V electronic energy": 139.5, "spin–orbit shift": 0.0, "PBE0-D3(BJ) zero-point energy": -16.3, "heating to 298 K": 0.5}, "PBE0-D3(BJ)_entropy_at_298_K_J_per_mol_K": 170, "ωB97M-V_Gibbs_energy_at_1_bar_kJ_per_mol": {"298 K": 73, "500 K": 36, "700 K": 0}, "D3(BJ)_dispersion's_part_of_PBE0's_value_kJ_per_mol": 19.7}, "barrier": {"path": "One step, in the reactant's spin, in which a hydrogen moves from the ligand's β carbon to the centre, through a four-membered ring. No other mechanism was searched, and one may be faster.", "search": "It's the lowest found in 16 tries with the learned potential OrbMol-v2, refined in PBE0-D3(BJ). Only the potential's own saddle, which lies close by, was followed downhill to both sides.", "check_against_measurements": "This reaction counts as unchecked, as the check had too few cases like it. A check on 9 measured activation energies (of β-hydride elimination from alkyls of B, Al and Ga, and of the decay of SiH4, Si2H6 and GeH4) missed its marks, as only 5 gave a saddle in PBE0. With ωB97M-V added for such saddles, 9 of the same cases give one, and ωB97M-V is off by a mean of 10 kJ/mol (6.3%), and most on Si2H6, whose saddle lies under its products. Its changes between like molecules are 83% off, and too few are clear for a verdict.", "notes": ["In enthalpy the saddle lies below the separate products, so parting those takes more than this barrier."], "from_the_separate_reactants_to_the_saddle_without_tunnelling": {"enthalpy_at_298_K_kJ_per_mol": {"ωB97M-V": 96.4, "PBE0-D3(BJ)": 98.3, "r²SCAN-D4": 93.7, "ωB97M(2)": 99.8, "CCSD(T)": 99.5, "ωB97M-V in PySCF": 97.0}, "agreement": "The 6 values agree on its sign. They span 6 kJ/mol, or 6% of ωB97M-V's.", "its_parts_kJ_per_mol": {"ωB97M-V electronic energy": 107.8, "spin–orbit shift": 0.0, "PBE0-D3(BJ) zero-point energy": -10.3, "heating to 298 K": -1.1}, "PBE0-D3(BJ)_entropy_at_298_K_J_per_mol_K": -7, "ωB97M-V_Gibbs_energy_at_1_bar_kJ_per_mol": {"298 K": 99, "500 K": 99, "700 K": 100}, "D3(BJ)_dispersion's_part_of_PBE0's_value_kJ_per_mol": 0.2}, "saddle_in_PBE0-D3(BJ)": {"imaginary_wavenumber_cm⁻¹": 202, "breaking": [{"bond": "C–H", "length_Å": 1.863, "order": 0.18}, {"bond": "Zr–C", "length_Å": 2.47, "order": 0.36}], "forming": [{"bond": "Zr–H", "length_Å": 1.836, "order": 0.66}], "moving_hydrogen's_intrinsic_charge_e": -0.19, "centre's_intrinsic_charge_e": 1.22, "atoms_Å": "Zr 0.000 0.000 0.000; C -2.865 -2.104 -0.436; C -1.672 -2.131 0.471; C -1.955 -2.293 1.935; C -0.429 -2.432 -0.030; H -3.295 -3.111 -0.453; H -2.594 -1.840 -1.458; H -3.630 -1.416 -0.080; H -1.702 -0.275 0.630; H -1.059 -2.158 2.540; H -2.726 -1.604 2.277; H -2.317 -3.313 2.095; H -0.300 -2.620 -1.090; H 0.363 -2.757 0.636; Cl 0.341 -0.055 -2.328; Cl -0.614 2.235 0.411; Cl 1.795 -0.357 1.479"}}, "rates": {"method": "Transition-state theory for this one path, with no tunnelling or recrossing. It's capped where the step or its reverse would outrun the collisions of hard spheres 5 Å across. It's the forward rate alone, in the high-pressure limit, so a small molecule at a reactor's pressure can be far slower, and a surface far faster. The rates aren't checked against measurements, and an error of 10 kJ/mol changes one 8-fold at 300 °C. The methods share their entropies, whose error can be tenfold too, and isn't in the spread.", "200 °C": {"log10_of_the_rate_per_s": {"ωB97M-V": 2.0, "PBE0-D3(BJ)": 1.8, "r²SCAN-D4": 2.3, "ωB97M(2)": 1.7, "CCSD(T)": 1.7}, "spread_across_methods_in_powers_of_ten": 0.7, "in_ωB97M-V": {"set_by": "the saddle", "ΔH_kJ_per_mol": 96, "log10_of_the_prefactor_of_exp(−ΔH/RT)_per_s": 12.6}}, "300 °C": {"log10_of_the_rate_per_s": {"ωB97M-V": 4.0, "PBE0-D3(BJ)": 3.8, "r²SCAN-D4": 4.2, "ωB97M(2)": 3.7, "CCSD(T)": 3.7}, "spread_across_methods_in_powers_of_ten": 0.6, "in_ωB97M-V": {"set_by": "the saddle", "ΔH_kJ_per_mol": 96, "log10_of_the_prefactor_of_exp(−ΔH/RT)_per_s": 12.7}}, "400 °C": {"log10_of_the_rate_per_s": {"ωB97M-V": 5.4, "PBE0-D3(BJ)": 5.2, "r²SCAN-D4": 5.6, "ωB97M(2)": 5.1, "CCSD(T)": 5.2}, "spread_across_methods_in_powers_of_ten": 0.5, "in_ωB97M-V": {"set_by": "the saddle", "ΔH_kJ_per_mol": 95, "log10_of_the_prefactor_of_exp(−ΔH/RT)_per_s": 12.8}}}, "species": [{"species": "Zr(iBu)Cl3", "name": "trichloro(isobutyl)zirconium", "formula": "C4H9Cl3Zr", "spin": "singlet", "starts_relaxed": {"by the learned potential": 24, "by DFT, until clearly higher": 2}, "in_PBE0-D3(BJ)": {"bonds_to_the_centre": [{"ligand": "iBu", "count": 1, "distances_Å": {"Zr–C": 2.16}, "bond_order": 0.9, "relaxed_force_constant_N_per_m": 216, "ligand's_intrinsic_charge_e": -0.22}, {"ligand": "Cl", "count": 1, "distances_Å": {"Zr–Cl": 2.333}, "bond_order": 1.03, "relaxed_force_constant_N_per_m": 232, "ligand's_intrinsic_charge_e": -0.34}, {"ligand": "Cl", "count": 2, "distances_Å": {"Zr–Cl": 2.346}, "bond_order": 0.99, "relaxed_force_constant_N_per_m": 221, "ligand's_intrinsic_charge_e": -0.37}], "angles_degrees": {"C–Zr–Cl": [105, 107], "Cl–Zr–Cl": [109, 110, 118]}, "centre's_charge_e": {"intrinsic": 1.28, "Bader": 2.29}, "dipole_moment_D": 2.98, "highest_filled_level_eV": -7.76, "orbital_gap_eV": 5.58, "zero_point_energy_kJ_per_mol": 324.7, "entropy_at_298_K_J_per_mol_K": 465, "strongest_harmonic_infrared_bands_[cm⁻¹,km/mol]": [[388, 58], [405, 115], [474, 48], [2714, 99], [3129, 66]], "atoms_Å": "Zr 0.000 0.000 0.000; C -3.380 -1.697 0.017; C -2.057 -1.611 0.762; C -2.069 -2.402 2.062; C -0.865 -1.975 -0.127; H -3.576 -2.733 -0.265; H -3.362 -1.092 -0.891; H -4.207 -1.349 0.639; H -1.988 -0.536 1.089; H -1.125 -2.296 2.599; H -2.873 -2.067 2.720; H -2.223 -3.461 1.845; H -1.153 -2.257 -1.141; H -0.231 -2.756 0.298; Cl 1.947 -0.106 -1.281; Cl -1.516 1.484 -1.001; Cl 0.568 0.361 2.247"}}, {"species": "ZrHCl3", "name": "trichlorohydridozirconium", "formula": "HCl3Zr", "spin": "singlet", "starts_relaxed": {"by the learned potential": 16, "by DFT, until clearly higher": 3}, "in_PBE0-D3(BJ)": {"bonds_to_the_centre": [{"ligand": "H", "count": 1, "distances_Å": {"Zr–H": 1.824}, "bond_order": 0.87, "relaxed_force_constant_N_per_m": 175, "ligand's_intrinsic_charge_e": -0.27}, {"ligand": "Cl", "count": 3, "distances_Å": {"Zr–Cl": 2.316}, "bond_order": 1.07, "relaxed_force_constant_N_per_m": 245, "ligand's_intrinsic_charge_e": -0.32}], "angles_degrees": {"Cl–Zr–Cl": [113, 114], "Cl–Zr–H": [105]}, "centre's_charge_e": {"intrinsic": 1.24, "Bader": 2.3}, "dipole_moment_D": 0.15, "highest_filled_level_eV": -9.16, "orbital_gap_eV": 6.48, "zero_point_energy_kJ_per_mol": 25.2, "entropy_at_298_K_J_per_mol_K": 346, "strongest_harmonic_infrared_bands_[cm⁻¹,km/mol]": [[384, 12], [397, 59], [504, 295], [1745, 245]], "atoms_Å": "Zr 0.000 0.000 0.000; H 0.435 -1.769 0.099; Cl 0.145 0.534 -2.249; Cl 1.575 1.089 1.302; Cl -2.151 0.147 0.848"}}, {"species": "Me2C=CH2", "name": "isobutene", "formula": "C4H8", "smiles": "C=C(C)C", "spin": "singlet"}], "run_times": ["search over shapes, conformers and spins, with the learned potential OrbMol-v2, 3 runs (5 to 17 atoms): 18 to 116 s each on 4 vCPUs (AMD EPYC, Intel Xeon).", "PBE0-D3(BJ) relaxations and vibrations, in our DFT code (17 atoms): 483 s on 8 vCPUs (Intel Xeon).", "single points in four functionals, with PBE0's charges and bond orders, in our DFT code, 2 runs (17 atoms): 139 to 171 s each on 8 vCPUs (AMD EPYC).", "PBE0-D3(BJ) relaxations and vibrations, in our DFT code, 2 runs (5 to 12 atoms): 16 to 275 s each on 4 vCPUs (AMD EPYC).", "single points in four functionals, with PBE0's charges and bond orders, in our DFT code, 2 runs (5 to 12 atoms): 53 to 81 s each on 4 vCPUs (AMD EPYC).", "PBE0 single points without and with spin–orbit coupling, in our DFT code, 2 runs (17 atoms): 24 to 26 s each on 8 vCPUs (AMD EPYC).", "CCSD(T) in a triple-zeta basis, and MP2 in a quadruple-zeta one, in our DFT code, 2 runs (17 atoms): 291 to 403 s each on 32 vCPUs (AMD EPYC, Intel Xeon).", "PBE0 single points without and with spin–orbit coupling, in our DFT code, 2 runs (5 to 12 atoms): 4 to 7 s each on 4 vCPUs (AMD EPYC).", "CCSD(T) in a triple-zeta basis, and MP2 in a quadruple-zeta one, in our DFT code, 2 runs (5 to 12 atoms): 16 to 27 s each on 8 vCPUs (AMD EPYC).", "search for the saddle point, with the learned potential OrbMol-v2 (17 atoms): 226 s on 4 vCPUs (AMD EPYC).", "PBE0-D3(BJ) saddle search and vibrations, in our DFT code (17 atoms): 196 s on 8 vCPUs (AMD EPYC)."]}